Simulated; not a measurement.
{"formula": "KAgZnBr4", "space_group": "P2_1/m", "property": "spin–orbit splittings at the band edges", "method": {"name": "r²SCAN with spin–orbit coupling", "program": "dft", "known_error": "In our tests on 11 semiconductors with no atom heavier than tellurium, r²SCAN's split-off energies were typically 5% under the measured ones (in Carrier and Wei, arXiv:cond-mat/0403409), while its gaps are usually too narrow, and its spin splittings have had only one test against measurement (Sakano et al., arXiv:1205.3005)."}, "notes": ["The bands, and so the gap, were made self-consistent with spin–orbit coupling, with no atom moved.", "The crystal has an inversion, which with time reversal keeps every level twofold, so no band's spins are split.", "Coordinates of k are in the reciprocal axes of the conventional cell.", "The remaining notes are on the crystal's structure and ground state.", "r²SCAN+rVV10 puts Cu's and Ag's filled d levels too high, so such a compound's gap is typically 1 to 2 eV too narrow, and can close."], "values": {"r²SCAN_gap_without_the_coupling_eV": 3.26, "r²SCAN_gap_with_the_coupling_eV": 3.24, "valence_top_at": "zone-boundary point k = (0, 0, 0.5)", "conduction_bottom_at": "Γ", "valence_spin_splitting_meV": 0, "valence_spin_splitting_coefficient_α_eV_Å": 0, "conduction_spin_splitting_meV": 0, "conduction_spin_splitting_coefficient_α_eV_Å": 0}, "structure": {"cell": {"a": 6.565, "b": 7.326, "c": 8.711, "beta": 105.62}, "sites": [["K", "2e", 0.2269, 0.25, 0.0569], ["Ag", "2e", 0.1988, 0.25, 0.5426], ["Zn", "2e", 0.7785, 0.25, 0.6789], ["Br", "2e", 0.5329, 0.25, 0.4226], ["Br", "2e", 0.62, 0.25, 0.8947], ["Br", "4f", 0.0305, -0.0014, 0.7222]], "relaxed_in": "r²SCAN+rVV10", "starting_structure": "a calculated one from the Alexandria database"}, "ground_state": {"method": "r²SCAN+rVV10", "program": "dft", "energy_above_hull_meV_per_atom": 28, "magnetic_order": "none"}, "notes_on_the_results": {"notes": ["Without the coupling, neither edge is a threefold level that lies clear of the other bands, so no split-off energy is given."]}, "run_times": {"this_property": ["r²SCAN single point, 2 runs (14 atoms): 9 s (24 k-points) and 29 s (96 k-points) on 4 vCPUs (Intel Xeon).", "r²SCAN single point with band energies, 2 runs (14 atoms, 24 k-points): 7 s (bands at 85 k-points) and 11 s (bands at 35 k-points) on 16 vCPUs.", "r²SCAN+SOC single point with band energies (14 atoms, 24 k-points, with a search for the band edges over many further k-points): 14 s on 16 vCPUs (Intel Xeon).", "Together these used 11 vCPU-minutes."]}}